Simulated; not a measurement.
{"formula": "BaAl2GeSi", "space_group": "P3m1", "property": "electric field gradients and quadrupole couplings", "method": {"name": "r²SCAN", "program": "dft", "known_error": "In our tests on 74 crystals, 83 quadrupole couplings of various elements lay typically 10% from the measured ones, and within 25% four times in five, though small ones can be far off."}, "notes": ["The gradients are for atoms at rest. Vzz is the tensor's principal value of largest size. A coupling is the size of eQVzz/h, for the isotope's tabulated quadrupole moment Q (Stone, IAEA, INDC(NDS)-0833, 2021). A site's number counts its element's sites in the structure's order."], "caution": "Some of these results are doubtful; see the notes after them.", "values": {"sites": {"Ba": {"Vzz_1e21_V_per_m2": -6.01, "asymmetry": 0.0, "isotope": "137Ba", "quadrupole_coupling_size_MHz": 34.3, "highest_NQR_line_MHz": 17.2}, "Al1": {"Vzz_1e21_V_per_m2": 0.26, "asymmetry": 0.0, "Vzz_axis": "along c (towards a neighbouring Ge)", "isotope": "27Al", "quadrupole_coupling_size_MHz": 0.918, "highest_NQR_line_MHz": 0.276}, "Al2": {"Vzz_1e21_V_per_m2": -0.27, "asymmetry": 0.0, "Vzz_axis": "along c (towards a neighbouring Si)", "isotope": "27Al", "quadrupole_coupling_size_MHz": 0.969, "highest_NQR_line_MHz": 0.291}, "Ge": {"Vzz_1e21_V_per_m2": -0.29, "asymmetry": 0.0, "isotope": "73Ge", "quadrupole_coupling_size_MHz": 1.37, "highest_NQR_line_MHz": 0.228}, "Si": {"Vzz_1e21_V_per_m2": -0.8, "asymmetry": 0.0}}}, "structure": {"cell": {"a": 4.261, "c": 7.805}, "sites": [["Ba", "1a", 0, 0, 0], ["Al", "1b", "1/3", "2/3", 0.3781], ["Al", "1c", "2/3", "1/3", 0.6183], ["Ge", "1b", "1/3", "2/3", 0.7153], ["Si", "1c", "2/3", "1/3", 0.2885]], "relaxed_in": "r²SCAN", "starting_structure": "a calculated one from the Open Quantum Materials Database"}, "ground_state": {"method": "r²SCAN", "program": "dft", "energy_above_hull_meV_per_atom": 23, "magnetic_order": "none"}, "notes_on_the_results": {"notes": ["By Löwdin's projections, Al1's p orbital along the axis of Vzz holds 0.64 electrons, and the two across it 0.62 each on average; Al2's p orbital along the axis of Vzz holds 0.64 electrons, and the two across it 0.61 each on average. These counts move charge from anions to cations, so they compare only between sites with like neighbours, and to about 0.03 electron. In our tests an imbalance of under 0.2 electron followed the gradient poorly.", "At Ba, Ge and Si, a coarser mesh of k-points may change the gradient by up to a quarter, or by 0.04 × 10²¹ V/m² where it is small."]}, "run_times": {"this_property": ["r²SCAN single point with electric field gradients (5 atoms, 3,600 k-points): 11 s on 16 vCPUs (AMD EPYC).", "r²SCAN single point with electric field gradients (5 atoms, 1,800 k-points): 22 s on 4 vCPUs (AMD EPYC).", "r²SCAN single point (5 atoms, 972 k-points): 14 s on 4 vCPUs (AMD EPYC).", "Together these used 5.3 vCPU-minutes."]}}